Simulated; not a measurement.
{"formula": "Pb3Sb8S15", "space_group": "C2/c", "property": "electric field gradients and quadrupole couplings", "method": {"name": "r²SCAN+rVV10", "program": "dft", "known_error": "In our tests on 74 crystals, 83 quadrupole couplings of various elements lay typically 10% from the measured ones, and within 25% four times in five, though small ones can be far off."}, "notes": ["The gradients are for atoms at rest. Vzz is the tensor's principal value of largest size. A coupling is the size of eQVzz/h, for the isotope's tabulated quadrupole moment Q (Stone, IAEA, INDC(NDS)-0833, 2021). A site's number counts its element's sites in the structure's order.", "Spin–orbit coupling is left out, which can move the gradients at and beside Pb and Sb. In our tests it moved some heavy elements' by next to nothing, and Bi's in Bi₂Se₃ by over half.", "We haven't compared a gradient at Pb1 and Pb2 with measurement, so the known error doesn't cover it."], "caution": "Some of these results are doubtful; see the notes after them.", "values": {"sites": {"Pb1": {"Vzz_1e21_V_per_m2": 10.8, "asymmetry": 0.94}, "Pb2": {"Vzz_1e21_V_per_m2": -10.9, "asymmetry": 0.51}, "Sb1": {"Vzz_1e21_V_per_m2": -22.6, "asymmetry": 0.07, "Vzz_axis": "at 20° to its shortest bond (to S)", "isotope": "121Sb", "quadrupole_coupling_size_MHz": 296, "highest_NQR_line_MHz": 88.8}, "Sb2": {"Vzz_1e21_V_per_m2": -26.1, "asymmetry": 0.4, "Vzz_axis": "at 42° to its shortest bond (to S)", "isotope": "121Sb", "quadrupole_coupling_size_MHz": 343, "highest_NQR_line_MHz": 99.7}, "Sb3": {"Vzz_1e21_V_per_m2": -21.4, "asymmetry": 0.37, "Vzz_axis": "at 45° to its shortest bond (to S)", "isotope": "121Sb", "quadrupole_coupling_size_MHz": 280, "highest_NQR_line_MHz": 82.0}, "Sb4": {"Vzz_1e21_V_per_m2": -21.6, "asymmetry": 0.22, "Vzz_axis": "at 58° to its shortest bond (to S)", "isotope": "121Sb", "quadrupole_coupling_size_MHz": 284, "highest_NQR_line_MHz": 84.2}, "S1": {"Vzz_1e21_V_per_m2": -12.0, "asymmetry": 0.5, "isotope": "33S", "quadrupole_coupling_size_MHz": 20.1, "highest_NQR_line_MHz": 10.5}, "S2": {"Vzz_1e21_V_per_m2": -10.8, "asymmetry": 0.65, "isotope": "33S", "quadrupole_coupling_size_MHz": 18.1, "highest_NQR_line_MHz": 9.67}, "S3": {"Vzz_1e21_V_per_m2": 9.26, "asymmetry": 0.5, "isotope": "33S", "quadrupole_coupling_size_MHz": 15.5, "highest_NQR_line_MHz": 8.09}, "S4": {"Vzz_1e21_V_per_m2": -8.55, "asymmetry": 0.82, "isotope": "33S", "quadrupole_coupling_size_MHz": 14.4, "highest_NQR_line_MHz": 7.94}, "S5": {"Vzz_1e21_V_per_m2": 10.4, "asymmetry": 0.38, "isotope": "33S", "quadrupole_coupling_size_MHz": 17.4, "highest_NQR_line_MHz": 8.89}, "S6": {"Vzz_1e21_V_per_m2": -9.47, "asymmetry": 0.64, "isotope": "33S", "quadrupole_coupling_size_MHz": 15.9, "highest_NQR_line_MHz": 8.48}, "S7": {"Vzz_1e21_V_per_m2": -14.7, "asymmetry": 0.46, "isotope": "33S", "quadrupole_coupling_size_MHz": 24.6, "highest_NQR_line_MHz": 12.7}, "S8": {"Vzz_1e21_V_per_m2": 9.76, "asymmetry": 0.21, "isotope": "33S", "quadrupole_coupling_size_MHz": 16.4, "highest_NQR_line_MHz": 8.25}}}, "structure": {"cell": {"a": 13.461, "b": 11.715, "c": 17.167, "beta": 94.89}, "sites": [["Pb", "4e", 0, 0.1271, 0.25], ["Pb", "8f", 0.1912, 0.4271, 0.6675], ["Sb", "8f", 0.0883, 0.4487, 0.4194], ["Sb", "8f", 0.0934, 0.1803, 0.8433], ["Sb", "8f", 0.1296, 0.1344, 0.5056], ["Sb", "8f", 0.1383, 0.247, 0.0607], ["S", "4e", 0, 0.6833, 0.25], ["S", "8f", 0.028, 0.0819, 0.0839], ["S", "8f", 0.0315, 0.3647, 0.538], ["S", "8f", 0.0678, 0.3679, 0.1624], ["S", "8f", 0.1438, 0.0482, 0.7455], ["S", "8f", 0.1858, 0.2575, 0.3991], ["S", "8f", 0.2301, 0.3209, 0.8383], ["S", "8f", 0.235, 0.0265, 0.9653]], "relaxed_in": "r²SCAN+rVV10", "starting_structure": "a measured one from the Crystallography Open Database"}, "ground_state": {"method": "r²SCAN+rVV10", "program": "dft", "energy_above_hull_meV_per_atom": 0, "magnetic_order": "none"}, "notes_on_the_results": {"notes": ["By Löwdin's projections, Sb1's p orbital along the axis of Vzz holds 0.89 electrons, and the two across it 0.74 each on average; Sb2's p orbital along the axis of Vzz holds 0.99 electrons, and the two across it 0.74 each on average; Sb4's p orbital along the axis of Vzz holds 0.95 electrons, and the two across it 0.74 each on average. These counts move charge from anions to cations, so they compare only between sites with like neighbours, and to about 0.03 electron. In our tests such counts followed large changes of a gradient, but not always those of about 10%.", "Where the asymmetry is near 1, Vzz's sign and axis say little.", "The remaining notes are on the crystal's structure and ground state.", "Spin–orbit coupling narrows the gap in r²SCAN+rVV10 little, if at all. In our tests on such compounds of Pb, Bi or Po, that gap was typically 20 to 30% narrower than HSE06's, which may itself be too wide."]}, "run_times": {"this_property": ["r²SCAN+rVV10 single point with electric field gradients (52 atoms, 36 k-points): 1.9 min on 16 vCPUs (Intel Xeon).", "r²SCAN+rVV10 single point (52 atoms, 36 k-points): 97 s on 16 vCPUs (Intel Xeon).", "Together these used 57 vCPU-minutes."]}}